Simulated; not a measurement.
{"series": "Sharp joins of CoSi2 and rock-salt TaN", "what_changes": "their faces or their orientation, and with those the strains of the match", "about": "These values are gathered from the members' own records, and the series may have further members that aren't given here. A pair of members is compared in the methods that have both. The methods disagree on it if two put it in opposite orders, each by more than any stated margin, and it's otherwise too close to tell if one is within that margin. Signs are counted likewise. A percentage is null where the mean size is within the margin. Agreement between methods doesn't show that they're right.", "quantities": [{"quantity": "the specific resistance at 300 K, in fΩ m²"}, {"quantity": "the work of adhesion (the least, where several interfaces were parted), in J/m²", "methods_and_checks": ["Plane-wave DFT, at 0 K, with the other methods as single points. Works of adhesion missed our lab check, on 12 similar pairs, nearly all with Cu. Clean cells at 0 K differed from the measurements, most of which were made hot, by 99% of their size on average (10 too high)."], "members": [{"member": "N-terminated rock-salt TaN(111) | Si-terminated CoSi2(111)", "note": "13:9 cells of TaN:CoSi2, with their closest rows of metal or Si atoms 14° apart and strains of up to 0.3%. At the TaN's face with the upper CoSi2, 4 of the outer plane's 13 Ta atoms in a repeat lie 1.8 to 2.5 Å out from their sites, beyond the outer N plane's mean height. So that face is N-terminated only as it was cut. In single points by PBEsol, a form with whole crystals is lower. Its work is counted to the lower of two forms of the bare TaN, rebuilt or as cut, and so needn't be that of a quick cleavage. No cut within the TaN was tried, and one may be weaker.", "r²SCAN": 1.11, "PBEsol": 0.92, "RPBE": 0.71}, {"member": "Ta-terminated rock-salt TaN(111) | Si-terminated CoSi2(111)", "note": "13:9 cells of TaN:CoSi2, with their closest rows of metal or Si atoms 14° apart and strains of up to 0.3%. These values are for the TaN's ideal Ta face. The lowest form that we found with N moved out from beneath such a face (3 N, where each plane has 13 sites) is 0.17 J/m² lower in r²SCAN (4% of that interface's work). Parting that form where it has such N takes 2.98 J/m² in r²SCAN, counted to bare TaN that keeps the moved N, and not to the ideal bare face, which mostly lies higher.", "r²SCAN": 4.01, "PBEsol": 4.17, "RPBE": 3.41}], "agreement": {"margin": 0.05, "all methods": {"on_each_member's_sign": {"agree": 2, "disagree": 0}, "on_each_pair's_order": {"agree": 1, "disagree": 0}}, "PBEsol against r²SCAN": {"on_each_member's_sign": {"agree": 2, "disagree": 0}, "on_each_pair's_order": {"agree": 1, "disagree": 0}, "mean_difference": -0.015, "mean_absolute_difference_as_percent_of_the_mean_size": 6.8, "mean_absolute_difference_in_changes_between_members_as_percent_of_their_mean_size": 12.1}, "RPBE against r²SCAN": {"on_each_member's_sign": {"agree": 2, "disagree": 0}, "on_each_pair's_order": {"agree": 1, "disagree": 0}, "mean_difference": -0.5, "mean_absolute_difference_as_percent_of_the_mean_size": 19.5, "mean_absolute_difference_in_changes_between_members_as_percent_of_their_mean_size": 6.9}}}]}